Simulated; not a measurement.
{"formula": "RbLiFe2Br8", "space_group": "C2/m", "property": "refractive index and optical absorption", "method": {"name": "r²SCAN+U+rVV10 by independent particles, moved to HSE06's gap, without excitons, local fields, phonons or spin–orbit coupling", "program": "dft", "known_error": "We have no test on magnets, and in our tests on 54 other crystals with direct gaps over 1.2 eV, it missed the refractive index measured below the gap by 3% on average."}, "notes": ["In a magnet one shift for all transitions is crude, and those within an ion's own shell, which colour many such crystals, are missing.", "The onsets share the error of HSE06's gap. In our tests on 44 magnetic insulators of 3d metals, HSE06 missed the measured gap, mostly an edge of absorption, by 0.7 eV on average, and was usually too wide.", "The remaining notes are on the crystal's structure and ground state.", "In our tests on five chlorides and bromides, the gap in r²SCAN with a U was up to 1.5 eV too narrow.", "r²SCAN+U+rVV10 can choose the wrong magnetic order, or give one to a crystal that really has none."], "values": {"refractive_index_at_long_wavelengths": 1.88, "electronic_permittivity": 3.52, "refractive_index_at_589_nm": 1.99, "refractive_index_at_589_nm_by_polarisation": {"at 27° from a": 1.97, "nearly perpendicular to the ac plane": 1.99, "at 37° from c": 2.01}, "birefringence_at_long_wavelengths": 0.029, "birefringence_at_589_nm": 0.043, "abbe_number": 7.7, "onset_of_direct_absorption_at_1_per_μm_eV": 2.95, "onset_above_band_gap_eV": 0.09, "onset_of_direct_absorption_at_10_per_μm_eV": 3.21, "direct_absorption_at_589_nm_per_μm": 0, "efficiency_of_an_ideal_solar_cell_0.5_μm_thick_by_direct_absorption_percent": 5.0}, "structure": {"cell": {"a": 10.771, "b": 7.572, "c": 9.639, "beta": 99.9}, "sites": [["Rb", "2a", 0, 0, 0], ["Li", "2c", 0, 0, 0.5], ["Fe", "4i", 0.3974, 0, 0.7121], ["Br", "4i", 0.2481, 0, 0.5054], ["Br", "4i", 0.3174, 0, 0.924], ["Br", "8j", 0.0306, 0.2506, 0.7108]], "relaxed_in": "r²SCAN+U+rVV10 (U = 2.5 eV on Fe)", "starting_structure": "a calculated one from the Alexandria database"}, "ground_state": {"method": "r²SCAN+U+rVV10", "program": "dft", "energy_above_hull_meV_per_atom": 35, "magnetic_order": "antiferromagnetic"}, "notes_on_the_results": {"notes": ["Every transition is moved up by 0.80 eV, which makes the least direct gap 2.94 eV, as in HSE06. The band gap in HSE06 is 2.86 eV, and without phonons nothing is absorbed between the two.", "The transition across r²SCAN+U+rVV10's least direct gap is forbidden or nearly so: its Kane energy 2|p|²/m is under 0.01 eV. No transition at that point up to 3.0 eV higher has a mean Kane energy of 1 eV.", "The polarisations' onsets lie close together: their spread, from where one reaches 1 per μm to where all do, is 0.04 eV.", "Up to 10 eV, the mean ε₂, smoothed by 0.1 eV, has peaks of 4.2 at 3.5 eV, 1.5 at 5.4 eV, 2.9 at 6.4 eV and 4.4 at 9.6 eV.", "Sunlight (AM1.5G) offers 2.7 mA/cm² above the band gap of 2.86 eV, of which a film 500 nm thick on a mirror, with no reflection at its front, absorbs 2.1 by direct transitions. With only the radiative loss of a perfect absorber with that gap, a film's efficiency would be 5.0%."]}, "run_times": {"this_property": ["HSE06 single point with band energies (24 atoms, 12 k-points, bands at 5 k-points, spin-polarised): 94 s on 32 vCPUs (Intel Xeon).", "r²SCAN+U+rVV10 single point with independent-particle optics (24 atoms, 54 k-points, 254 bands, k·p interpolation between the k-points, spin-polarised): 5.5 min on 16 vCPUs (Intel Xeon).", "r²SCAN+U+rVV10 single point with independent-particle optics (24 atoms, 54 k-points, 1 k-point for the optics, 67 empty bands, spin-polarised): 82 s on 16 vCPUs (Intel Xeon).", "Together these used 2.7 vCPU-hours."]}}